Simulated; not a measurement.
{"formula": "La3Co4Al4", "space_group": "I-43m", "property": "magnetocrystalline anisotropy and orbital moments", "method": {"name": "r²SCAN with spin–orbit coupling, in the projected form, by second variation, summed by tetrahedra, without the spins' canting", "program": "dft", "known_error": "On 20 ferromagnetic metals in our tests, given their measured structures and orders, it had the measured easy direction for 16 and the anisotropy constant within a factor of two for 10, but another order can reverse its sign. r²SCAN has no unique form for spins that can tilt. On 60 random magnets with small cells, in the DFT code but with smearing, older PAW data and coarser k-meshes, the spin–orbit part in its multicollinear form, which we trust less, differed from the projected form's by a median of 21%, and had the other sign for 6."}, "notes": ["The anisotropy is for 0 K, and includes the dipolar energy. We haven't tested the orbital moments against measurements.", "The remaining notes are on the crystal's structure and ground state.", "r²SCAN puts the magnetic metals Cr, Fe and Co too low in energy beside many of their compounds, so one that has been made can seem unstable, most of all where that element is among its competing phases.", "r²SCAN can give a metal moments that are too large, or that the real one lacks, and can choose the wrong order."], "caution": "The crystal's structure or ground state is in some doubt; see the notes after the results.", "values": {"anisotropy_constant_MJ_per_m3": 0.036, "anisotropy_energy_meV_per_magnetic_atom": 0.012, "easy_axis": "[1 0 −1]", "hard_axis": "b", "direction_is_clear_of_the_k_point_error": false, "orbital_moments_μB": {"spins along [1 0 −1]": {"Co": 0.069}, "spins along [101]": {"Co": 0.071}}}, "structure": {"cell": {"a": 7.52}, "sites": [["La", "6b", 0, 0.5, 0.5], ["Co", "8c", 0.118, 0.118, 0.118], ["Al", "8c", 0.3024, 0.3024, 0.3024]], "relaxed_in": "r²SCAN", "starting_structure": "a calculated one from the Alexandria database"}, "ground_state": {"method": "r²SCAN", "program": "dft", "energy_above_hull_meV_per_atom": 106, "magnetic_order": "antiferromagnetic"}, "notes_on_the_results": {"notes": ["In the calculated order, spins are opposed in 2/3 of the Co–Co pairs at 2.51 Å. The real crystal's pattern can be another.", "Spin–orbit coupling is added to the collinear state by second variation. In r²SCAN the spin moments within atomic spheres are Co ±1.16 and ±1.13 μB.", "The easiest direction comes out as [1 0 −1]. Spins along [101] cost 0.0119 meV per magnetic atom more, and along b, the hardest, 0.1134. The barrier between the first two is K = 0.0358 MJ/m³, to within about 0.0183 from the k-points and how they are summed. K is too near its error, so which direction is easier isn't settled. The order has less symmetry than the crystal, and this is for the domain whose spins are reversed by the shortest step along [111] and kept by that along [1 1 −1].", "In meV per magnetic atom, the energy along [101] less that along [1 0 −1] is made of +0.0150 from spin–orbit coupling in second variation with smearing, −0.0027 from removing the smearing and −0.0004 from the dipolar fields between the atoms (without a sample's shape). Half the change in each element's spin–orbit energy is La −0.0010, Co +0.0123, Al +0.0019. That splits what two elements cause together equally between them, and would add up to the first part if second order were exact.", "Orbital moments are means over a site's atoms, projected on orthogonalised (Löwdin) atomic orbitals, in second variation, and positive where parallel to the atom's spin.", "The dipolar part is summed over the spin density of the run without spin–orbit coupling. It leaves out each atom's field on itself, taking an atom to be all the points that lie nearest to it. With touching spheres as the atoms, it would be −0.0008 meV per magnetic atom, in place of −0.0004.", "In its projected form, r²SCAN sees the spin density only along the direction that is being tested, so a tilt of the spins away from that direction has no exchange field. Symmetry lets the spins cant when they lie along some of these directions. The projected form leaves out the energy of that canting, which can exceed the whole anisotropy, and reverse its sign.", "The finest k-mesh has 864 points. The directions' energies are summed on it by tetrahedra, which have no smearing but converge more slowly with the k-mesh. The density, the spin and orbital moments and the elements' shares have a Gaussian smearing of 0.1 eV. The PAW data and the cutoff, of 561 eV, are the defaults of the DFT code.", "The remaining notes are on the crystal's structure and ground state.", "In its magnetic order, a distortion strains the crystal by up to 1.2% and shifts atoms by up to 0.05 Å, which is averaged out in the structure that is given."]}, "run_times": {"this_property": ["r²SCAN single point (22 atoms, 108 k-points, spin-polarised): 39 s on 8 vCPUs (Intel Xeon).", "NumPy and SciPy, dipolar sum over the spin density: 6 s on 8 vCPUs (Intel Xeon).", "r²SCAN single point with force-theorem magnetic anisotropy, continued from the converged state (22 atoms, 108 k-points, 864-point k-mesh for the non-self-consistent bands, spin-polarised): 15 min on 8 vCPUs (Intel Xeon).", "Together these used 2.2 vCPU-hours."]}}